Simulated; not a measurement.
{"material": "A free film of cubic P-43m (the rhombohedral R3m phase before any strain) ZrO2 with (111) faces, 8 layers of cations thick, at its crystal's own lattice, bare", "series": ["A free film of ZrO2 with faces that come from the fluorite cube's {111}, 8 layers of cations thick, at its crystal's own lattice, bare. What changes is the phase and its face.", "A free film of cubic P-43m (the rhombohedral R3m phase before any strain) ZrO2 with (111) faces, at its crystal's own lattice, bare. What changes is the thickness.", "A free film of a compound in the phase cubic P-43m (the rhombohedral R3m phase before any strain) with (111) faces, 8 layers of cations thick, at its crystal's own lattice, bare. What changes is the compound."], "method": "Plane-wave PAW DFT in VASP 6.6.1, with static nuclei and a 600 eV cutoff, on a neutral periodic film of Zr32O64 with 14 Å of vacuum and a dipole correction. It was cut from the crystal's r²SCAN+rVV10 structure (indexed on a cell of 5.104, 5.104 and 5.104 Å at 90.0°, 90.0° and 90.0°), with a face of 7.218 × 7.218 Å at 60.0°. Energies are on a 1×2 k-mesh that is shifted off Γ. Levels are on a 2×2 one with Γ, which can miss a band's edge, and so are HSE06's energies, as differences from r²SCAN+rVV10's. One-shot HSE06 is HSE06's energy and levels on r²SCAN+rVV10's orbitals, without self-consistency. There is no vibrational energy, substrate or electrode. The learned potential PET-MAD, with an electrostatic term of ours, relaxed 509 arrangements of a face on 1 cut between the layers of cations, with the inside held, and then 25 whole films. It also relaxed 1 start made from the forms that like films take at another thickness or strain, in a smaller cell or in a like compound. With steps from PET-MAD, r²SCAN+rVV10 relaxed 3 structures, and this is the lowest that keeps the phase. The others ended -0.55 and -0.55 eV from it. No larger cell was searched, and no other phase unless this film or a like one fell into it. It was held to the symmetry that it was cut with. The other functionals' values are single points on that structure and on its crystal's. By our own marks, a film keeps its phase if at most a twentieth of its middle layers' bonds break, as few are new, and as vectors they lie within 0.11 Å of the crystal's on average. A bond that moves by over 1.2 Å counts as broken.", "known_errors": ["r²SCAN+rVV10's bare surface energies, as means over Wulff shapes, against 17 measured on oxides, nearly all by calorimetry on powders: 28% off on average (our mark is 25%), and 7 are too large in size; the changes between them are 79% off (mark 50%), and 37 of 49 go the right way. This missed our marks. The measurements disagree too: monoclinic ZrO2 has 3.45 J/m² by its heat of solution (Radha et al., 2009), and 1.93 by that of adsorbing water (Drazin and Castro, 2015).", "r²SCAN+rVV10's shifts of the outer atoms, against 18 from diffraction on TiO2, Al2O3, MgO and ZnO: 64% off on average (our mark is 40%), and 12 are too large in size; 16 of 18 have the right sign. This missed our marks.", "The crystals' ionisation energies in HSE06, one-shot or self-consistent, against 9 from photoemission on oxides and GaN: 7% off on average (our mark is 10%), and 3 are too large in size; the changes between them are 71% off (mark 50%), and 24 of 27 go the right way. This missed our marks.", "A search with twice the effort, from another seed, found a lower form, by over 0.02 J/m², in 0 of 40 bare films that keep their phase. The largest gain was 0.00 J/m², or 0% of their mean surface energy.", "The records give the forms so found, but a film with no such start may have missed as much.", "In PBEsol, Quantum ESPRESSO's energies for each area differ from VASP's by 1.1% on average, in 82 of our bare films.", "On average over the 319 of our bare ZrO2 films that had both, one-shot HSE06 differs from self-consistent HSE06 by 0.2% in the energy for each area, +0.05 eV (+0.6%) in the ionisation energy and +0.12 eV (+2.4%) in the gap."], "thickness_at_the_crystal's_density_nm": 2.36, "r²SCAN+rVV10_phase": "Of the 160 bonds that its middle has as cut, it has broken 0, and it has made 0 new. As vectors they lie 0.01 Å from the crystal's. The coordination there is 7.3. So it keeps its phase, but only while its symmetry is held. Without its symmetry, the lowest film that was found lies 0.55 eV a cell (17 meV per cation) lower in r²SCAN+rVV10, at the same lattice. Of the 160 bonds that that one's middle has as cut, it has broken 0, and it has made 0 new. As vectors they lie 0.21 Å from the crystal's. The coordination there is 6.8. So it has left its phase, as it was cut. Of the compound's crystals that we calculated, each turned and strained to fit, the nearest to its middle is tetragonal (P4₂/nmc), with the atoms a root-mean-square 0.02 Å off, and the next is cubic P-43m (the rhombohedral R3m phase before any strain), at 0.17 Å.", "energies": {"about": "The film's energy over that of its crystal, for the area of its two faces, so it's their mean.", "surface_energy_J_per_m2": {"r²SCAN+rVV10": 1.392, "r²SCAN": 1.162, "PBEsol": 1.132, "LDA": 1.366, "one-shot HSE06": 1.079, "spread_as_percent_of_the_main_value": 22}, "the_compound's_usual_phase": "monoclinic (P2₁/c)", "the_film's_energy_over_that_phase's_crystal_meV_per_cation": {"r²SCAN+rVV10": 333.5, "r²SCAN": 316.7, "PBEsol": 299.4, "LDA": 305.5, "one-shot HSE06": 316.4}, "its_own_crystal's_part_of_that_meV_per_cation": {"r²SCAN+rVV10": 88.4, "r²SCAN": 112.2, "PBEsol": 100.1, "LDA": 65.1, "one-shot HSE06": 126.6}}, "r²SCAN+rVV10_stress": {"about": "The film's stress beyond its crystal's, as the mean of its two faces. It's positive where a face would shrink, and x is along the cell's first axis.", "surface_stress_N_per_m": {"xx": 5.33, "yy": 5.33, "xy": 0.0}}, "levels_eV": {"the_top's_vacuum_over_the_bottom's": {"r²SCAN+rVV10": 0.08, "r²SCAN": 0.08, "PBEsol": 0.08, "LDA": 0.08}, "about_the_edges": "Against the vacuum beside each face. The film's own edges are its last filled and first empty levels, wherever in the film they lie. The crystal's edges are those of the bulk, placed by the mean potential at the middle layers' cations, so they leave out surface states and confinement.", "the_film's_own_edges": {"r²SCAN+rVV10": {"top": {"ionisation_energy": 7.04, "electron_affinity": 2.98}, "bottom": {"ionisation_energy": 6.96, "electron_affinity": 2.89}, "gap": 4.07}, "one-shot HSE06": {"top": {"ionisation_energy": 7.79, "electron_affinity": 2.47}, "bottom": {"ionisation_energy": 7.71, "electron_affinity": 2.39}, "gap": 5.32}}, "the_crystal's_edges": {"r²SCAN+rVV10": {"top": {"ionisation_energy": 7.64, "electron_affinity": 3.03}, "bottom": {"ionisation_energy": 7.56, "electron_affinity": 2.94}, "gap": 4.62}, "one-shot HSE06": {"top": {"ionisation_energy": 8.37, "electron_affinity": 2.52}, "bottom": {"ionisation_energy": 8.29, "electron_affinity": 2.44}, "gap": 5.85}}}, "r²SCAN+rVV10_structure": {"about": "Coordinations are Hoppe's effective ones, with their weighted bond lengths. An anion's charge is Bader's, with its hydrogens'. A face's anions are those down to 1.2 Å under its outer layer of cations.", "space_group_within_0.05_A": "P3m1", "its_cut_leaves_two_like_faces": false, "the_crystal": {"coordination": 7.2, "bond_A": 2.178, "bader_charge_e": 2.7, "anions": ["8 O on 4 cations at 2.22 Å, -1.35 e"]}, "layers_of_cations_from_the_top": {"coordination": [6.5, 7.3, 7.3, 7.2, 7.2, 7.3, 7.4, 6.4], "bond_A": [2.182, 2.177, 2.179, 2.178, 2.178, 2.18, 2.179, 2.18], "bader_charge_e": [2.68, 2.7, 2.7, 2.7, 2.7, 2.7, 2.7, 2.68]}, "spacings_between_them_A": [2.899, 2.949, 2.945, 2.947, 2.945, 2.95, 2.9], "their_changes_from_the_crystal's_percent": [-1.6, 0.1, 0.0, 0.0, 0.0, 0.1, -1.6], "each_face's_anions_and_any_foreign_ones_inside": {"top": ["4 O on 3 cations at 2.23 Å, -1.35 e", "4 O on 4 cations at 2.20 Å, -1.34 e"], "bottom": ["4 O on 3 cations at 2.23 Å, -1.34 e", "4 O on 4 cations at 2.20 Å, -1.35 e"]}, "cell_A": [[7.218, 0.0, 0.0], [3.609, 6.251, 0.0], [0.0, 0.0, 36.3]], "fractional_positions": {"O": "0.6667 0.6667 0.8067; 0.1571 0.1571 0.8019; 0.1571 0.6857 0.8019; 0.6857 0.1571 0.8019; 0.3333 0.3333 0.7668; 0.8185 0.8185 0.7593; 0.8185 0.3630 0.7593; 0.3630 0.8185 0.7593; 0.0000 0.0000 0.7268; 0.4880 0.4880 0.7209; 0.4880 0.0239 0.7209; 0.0239 0.4880 0.7209; 0.6667 0.6667 0.6874; 0.1507 0.1507 0.6795; 0.1507 0.6985 0.6795; 0.6985 0.1507 0.6795; 0.3333 0.3333 0.6460; 0.8205 0.8205 0.6390; 0.8205 0.3589 0.6390; 0.3589 0.8205 0.6390; 0.0000 0.0000 0.6066; 0.4825 0.4825 0.5981; 0.4825 0.0351 0.5981; 0.0351 0.4825 0.5981; 0.6667 0.6667 0.5646; 0.1534 0.1534 0.5581; 0.1534 0.6932 0.5581; 0.6932 0.1534 0.5581; 0.3333 0.3333 0.5254; 0.8158 0.8158 0.5170; 0.8158 0.3684 0.5170; 0.3684 0.8158 0.5170; 0.0000 0.0000 0.4835; 0.4867 0.4867 0.4769; 0.4867 0.0266 0.4769; 0.0266 0.4867 0.4769; 0.6667 0.6667 0.4442; 0.1493 0.1493 0.4358; 0.1493 0.7015 0.4358; 0.7015 0.1493 0.4358; 0.3333 0.3333 0.4022; 0.8201 0.8201 0.3958; 0.8201 0.3599 0.3958; 0.3599 0.8201 0.3958; 0.0000 0.0000 0.3628; 0.4831 0.4831 0.3548; 0.4831 0.0339 0.3548; 0.0339 0.4831 0.3548; 0.6667 0.6667 0.3206; 0.1547 0.1547 0.3146; 0.1547 0.6907 0.3146; 0.6907 0.1547 0.3146; 0.3333 0.3333 0.2802; 0.8181 0.8181 0.2736; 0.8181 0.3638 0.2736; 0.3638 0.8181 0.2736; 0.0000 0.0000 0.2406; 0.4878 0.4878 0.2351; 0.4878 0.0245 0.2351; 0.0245 0.4878 0.2351; 0.6667 0.6667 0.1978; 0.1530 0.1530 0.1933; 0.1530 0.6940 0.1933; 0.6940 0.1530 0.1933", "Zr": "0.0000 0.0000 0.7836; 0.9948 0.5026 0.7810; 0.5026 0.9948 0.7810; 0.5026 0.5026 0.7810; 0.3333 0.3333 0.7027; 0.3310 0.8345 0.7015; 0.8345 0.3310 0.7015; 0.8345 0.8345 0.7015; 0.6667 0.6667 0.6208; 0.6658 0.1671 0.6205; 0.1671 0.6658 0.6205; 0.1671 0.1671 0.6205; 0.0000 0.0000 0.5395; 0.9997 0.5001 0.5394; 0.5001 0.9997 0.5394; 0.5001 0.5001 0.5394; 0.3333 0.3333 0.4583; 0.3332 0.8334 0.4582; 0.8334 0.3332 0.4582; 0.8334 0.8334 0.4582; 0.6667 0.6667 0.3771; 0.6659 0.1670 0.3771; 0.1670 0.6659 0.3771; 0.1670 0.1670 0.3771; 0.0000 0.0000 0.2965; 0.9988 0.5006 0.2956; 0.5006 0.9988 0.2956; 0.5006 0.5006 0.2956; 0.3333 0.3333 0.2176; 0.3275 0.8362 0.2154; 0.8362 0.3275 0.2154; 0.8362 0.8362 0.2154"}}, "run_times": ["a crystal's r²SCAN+rVV10 relaxation in VASP, with steps from PET-MAD, 2 runs (12 atoms): 330 to 446 s each on 8 vCPUs (Intel Xeon).", "a search of the faces with the learned potential PET-MAD, 2 runs (96 atoms): 616 to 1,135 s each on 16 vCPUs (AMD EPYC).", "a film's r²SCAN+rVV10 relaxation in VASP, with steps from PET-MAD, 4 runs (96 atoms): 899 to 2,308 s each on 32 vCPUs (AMD EPYC, Intel Xeon).", "relaxations with the learned potential PET-MAD (96 atoms): 111 s on 8 vCPUs (Intel Xeon).", "a film's single points in VASP, in r²SCAN+rVV10, r²SCAN, PBEsol and the LDA, with Bader's charges by critic2 (96 atoms): 1,554 s on 32 vCPUs (AMD EPYC).", "a film's one-shot HSE06 single point in VASP, after one in r²SCAN+rVV10 (96 atoms): 2,166 s on 32 vCPUs (AMD EPYC).", "a crystal's single points in VASP, in r²SCAN+rVV10, r²SCAN, PBEsol and the LDA, with Bader's charges by critic2 (12 atoms): 207 s on 8 vCPUs (AMD EPYC).", "a crystal's one-shot HSE06 single point in VASP, after one in r²SCAN+rVV10, 3 runs (12 atoms): 183 to 274 s each on 8 vCPUs (AMD EPYC).", "a crystal's single points in VASP, in r²SCAN+rVV10, r²SCAN, PBEsol and the LDA, with Bader's charges by critic2, 2 runs (12 atoms): 179 to 196 s each on 16 vCPUs (AMD EPYC).", "a crystal's r²SCAN+rVV10 relaxation in VASP, with steps from PET-MAD, 10 runs (12 to 24 atoms): 274 to 1,537 s each on 16 vCPUs (AMD EPYC, Intel Xeon)."]}